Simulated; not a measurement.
{"formula": "GaSbO4", "space_group": "P2_1/c", "property": "phonon spectrum", "method": {"name": "harmonic phonons by finite displacements in r²SCAN", "program": "The DFT code for the forces and phonopy 4.13 for the interpolation, with our own scripts for the force constants and sums", "known_error": "In our tests of r²SCAN on insulators without moments, the highest optical frequency at Γ, without any longitudinal shift, was typically 1.3% from the measured one (91 crystals) and the entropy at 298 K 1.2% (62), with nine in ten within about 6 and 4%, but one soft polar mode was 30% too low."}, "notes": ["The force constants are from frozen waves at 8 distinct wavevectors, on a superlattice that is at least 9 Å across.", "The LO–TO splitting is from Born charges and ε∞ found by perturbation theory with r²SCAN.", "On a superlattice under 10 Å across the displacements may be off by 5% or more, since it has few of the long waves on which they rest.", "The sums over the modes are given whether or not the crystal survives to each temperature, and leave out anharmonicity and thermal expansion.", "An instability between the calculated wavevectors could be missed, as could a weak one to a uniform strain.", "The Debye temperature is that of a Debye spectrum with the same mean frequency, and can lie far from the usual one, which rests on the sound waves.", "The dispersion's lines are in the reciprocal axes of the conventional cell, and run from Γ up to the wave that doubles the primitive cell. A point with * is interpolated, which is least sure for the lowest branches, and can make a real mode imaginary. At ζ = 0 the longitudinal modes have their shift for that direction. On a superlattice under 10 Å across, a low mode with * can be off by half or more, as one was in our test of HfVGe.", "Wavevectors q are in the reciprocal axes of the conventional cell.", "The values leave out spin–orbit coupling.", "The remaining notes are on the crystal's structure and ground state.", "The gap in r²SCAN is typically 20 to 30% too narrow, by our tests."], "structure": {"cell": {"a": 5.514, "b": 4.626, "c": 5.552, "beta": 113.59}, "sites": [["Ga", "2a", 0, 0, 0], ["Sb", "2d", 0.5, 0, 0.5], ["O", "4e", 0.1561, 0.193, 0.3457], ["O", "4e", 0.3465, 0.6982, 0.6528]], "relaxed_in": "r²SCAN", "starting_structure": "a calculated one from the Alexandria database"}, "values": {"has_imaginary_modes": false, "highest_frequency_cm-1": 806, "optical_frequencies_at_gamma_cm-1": [131, 145, 148, 158, 162, 181, 267, 269, 280, 283, 287, 291, 300, 302, 359, 370, 407, 413, 445, 472, 518, 540, 545, 549, 561, 638, 648, 656, 669, 682, 742, 745, 804], "frequencies_at_zone_boundary_cm-1": {"q = (1/2, 0, 0)": [96, 115, 127, 134, 182, 211, 212, 214, 219, 227, 270, 271, 277, 280, 281, 299, 300, 301, 363, 377, 450, 477, 487, 517, 572, 572, 589, 595, 615, 623, 675, 719, 726, 735, 764, 798], "q = (1/2, 1/2, 1/2)": [100, 100, 134, 134, 154, 154, 166, 166, 247, 247, 276, 276, 286, 286, 298, 298, 346, 346, 388, 388, 436, 436, 521, 521, 532, 532, 553, 553, 654, 654, 660, 660, 743, 743, 788, 788], "q = (0, 0, 1/2)": [113, 113, 128, 128, 192, 192, 220, 220, 233, 233, 243, 243, 280, 280, 283, 283, 321, 321, 369, 369, 475, 475, 514, 514, 547, 547, 580, 580, 643, 643, 686, 686, 722, 722, 794, 794], "q = (0, 1/2, 1/2)": [125, 125, 141, 141, 187, 187, 201, 201, 255, 255, 257, 257, 281, 281, 286, 286, 325, 325, 348, 348, 483, 483, 488, 488, 558, 558, 561, 561, 624, 624, 661, 661, 759, 759, 784, 784], "q = (0, 1/2, 0)": [126, 126, 133, 133, 167, 167, 194, 194, 220, 220, 264, 264, 282, 282, 284, 284, 346, 346, 382, 382, 443, 443, 512, 512, 540, 540, 573, 573, 603, 603, 660, 660, 745, 745, 804, 804], "q = (1/2, 0, 1/2)": [127, 127, 161, 161, 165, 165, 187, 187, 213, 213, 267, 267, 297, 297, 312, 312, 336, 336, 380, 380, 442, 442, 528, 528, 547, 547, 582, 582, 623, 623, 671, 671, 734, 734, 802, 802], "q = (1/2, 1/2, 0)": [127, 127, 144, 144, 190, 190, 208, 208, 248, 248, 263, 263, 274, 274, 289, 289, 314, 314, 356, 356, 459, 459, 521, 521, 535, 535, 561, 561, 644, 644, 668, 668, 739, 739, 792, 792]}, "dispersion_cm-1": {"(ζ, 0, 0)": {"ζ = 0": [0, 0, 0, 131, 145, 149, 158, 164, 181, 267, 280, 281, 287, 290, 291, 300, 307, 370, 371, 407, 413, 445, 513, 518, 540, 549, 561, 606, 638, 656, 669, 682, 736, 745, 753, 804], "ζ = 1/4*": [58, 69, 128, 144, 152, 155, 166, 182, 208, 257, 269, 272, 280, 285, 299, 301, 323, 339, 350, 399, 428, 460, 494, 538, 542, 560, 575, 596, 630, 644, 672, 696, 734, 746, 754, 802], "ζ = 1/2": [96, 115, 127, 134, 182, 211, 212, 214, 219, 227, 270, 271, 277, 280, 281, 299, 300, 301, 363, 377, 450, 477, 487, 517, 572, 572, 589, 595, 615, 623, 675, 719, 726, 735, 764, 798]}, "(0, ζ, 0)": {"ζ = 0": [0, 0, 0, 131, 145, 148, 161, 162, 183, 269, 275, 283, 287, 291, 295, 302, 359, 367, 398, 407, 413, 445, 472, 518, 540, 545, 556, 594, 638, 648, 669, 682, 709, 742, 803, 804], "ζ = 1/4*": [72, 94, 111, 142, 143, 159, 164, 177, 188, 267, 269, 276, 283, 288, 288, 289, 351, 359, 388, 397, 425, 447, 484, 517, 539, 554, 565, 580, 609, 646, 651, 671, 728, 747, 804, 804], "ζ = 1/2": [126, 126, 133, 133, 167, 167, 194, 194, 220, 220, 264, 264, 282, 282, 284, 284, 346, 346, 382, 382, 443, 443, 512, 512, 540, 540, 573, 573, 603, 603, 660, 660, 745, 745, 804, 804]}, "(0, 0, ζ)": {"ζ = 0": [0, 0, 0, 131, 145, 148, 158, 162, 181, 267, 280, 282, 287, 290, 291, 300, 304, 370, 374, 407, 413, 445, 518, 540, 542, 549, 561, 611, 638, 656, 669, 682, 687, 745, 788, 804], "ζ = 1/4*": [64, 75, 128, 140, 154, 156, 172, 176, 207, 255, 269, 271, 275, 284, 295, 306, 326, 340, 356, 398, 436, 459, 525, 533, 540, 553, 558, 603, 637, 658, 668, 687, 701, 739, 789, 801], "ζ = 1/2": [113, 113, 128, 128, 192, 192, 220, 220, 233, 233, 243, 243, 280, 280, 283, 283, 321, 321, 369, 369, 475, 475, 514, 514, 547, 547, 580, 580, 643, 643, 686, 686, 722, 722, 794, 794]}}, "density_of_states": {"bin_width_cm-1": 50, "percent_of_modes": [0, 2, 9, 10, 7, 14, 8, 5, 2, 5, 8, 8, 5, 6, 5, 5, 1]}, "mean_frequency_cm-1": 406, "mean_frequency_by_element_cm-1": {"Ga": 225, "Sb": 248, "O": 491}, "debye_temperature_of_the_mean_frequency_K": 779, "widest_gap_cm-1": 0, "zero_point_energy_meV_per_atom": 75.5, "vibrational_free_energy_meV_per_atom": {"50 K": 75, "100 K": 75, "200 K": 68, "298 K": 54, "600 K": -21, "1000 K": -175}, "vibrational_entropy_J_per_K_mol_atoms": {"50 K": 0.6, "100 K": 3.2, "200 K": 9.9, "298 K": 16.3, "600 K": 30.7, "1000 K": 42.7}, "isochoric_heat_capacity_J_per_K_mol_atoms": {"50 K": 1.7, "100 K": 6.3, "200 K": 13.6, "298 K": 17.9, "600 K": 22.7, "1000 K": 24.1}, "isochoric_specific_heat_at_298_K_J_per_g_K": 0.421, "mean_on_site_force_constant_N_per_m": {"Ga": 255, "Sb": 601, "O": 261}, "rms_displacement_along_one_axis_at_298_K_Å": {"Ga": 0.062, "Sb": 0.049, "O": 0.07}, "rms_displacement_along_one_axis_at_0_K_Å": {"Ga": 0.036, "Sb": 0.027, "O": 0.052}, "rms_displacement_by_axis_at_298_K_Å": {"Ga": {"a": 0.061, "b": 0.067, "c": 0.063}, "Sb": {"a": 0.051, "b": 0.051, "c": 0.049}, "O": {"a": 0.07, "b": 0.074, "c": 0.071}}}, "ground_state": {"method": "r²SCAN", "program": "dft", "energy_above_hull_meV_per_atom": 0, "magnetic_order": "none"}, "notes_on_the_results": {"notes": ["The optical frequencies at Γ are without the shift of the longitudinal modes, which takes none above the highest.", "The zone's boundary is listed only where a wave doubles the cell. The softest mode there has 82% of its kinetic energy on Sb and 18% on O, and moves the atoms mostly along c. Sb moves furthest.", "The spectrum has no gap wider than 6 cm⁻¹."]}, "run_times": {"this_property": ["r²SCAN single point, 25 runs (12 atoms, 192 k-points): 28 to 53 s each on 4 vCPUs (Intel Xeon), summing to 15 min.", "r²SCAN single point, 66 runs (24 atoms, 96 k-points): 10 to 31 s each on 16 vCPUs, summing to 22 min.", "r²SCAN DFPT permittivity and Born charges with their ground state (12 atoms, 120 k-points, further k-points of its own for the field's response): 26 s on 16 vCPUs (AMD EPYC).", "phonopy, phonon spectrum and thermal properties from given force constants (12 atoms): 4 s on 4 vCPUs (AMD EPYC).", "phonopy, phonon density of states from given force constants (12 atoms): 2 s on 4 vCPUs (AMD EPYC).", "phonopy, phonon dispersion from given force constants (12 atoms): 2 s on 4 vCPUs (AMD EPYC).", "Together these used 6.9 vCPU-hours."]}}